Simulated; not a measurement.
{"formula": "CoGa2TiO6", "space_group": "R3", "property": "magnetic ground state among collinear orders", "method": {"name": "r²SCAN+U (U = 2.3 eV on Co and 1.4 eV on Ti)", "program": "our DFT code", "known_error": "On oxides and halides with a U in our tests, it told rightly whether a magnet has a net moment or is an antiferromagnet in 158 of 184, missed measured ordered moments by 0.3 μB on average, and gave an order to 10 of 11 that really have none. Its competing phases and elements may have used any of our builds. Put on one zero, their energies agreed within 0.13 meV per atom in nine of ten, but about one magnetic run in fifty ended in another state."}, "notes": ["The moments are spins alone, and a site's is that within a sphere whose radius is about 0.4 of its atom's shortest bond.", "A label such as O2 counts that element's sites, in the structure's order.", "In our tests on oxides, the gap in r²SCAN with a U missed measured ones by 0.5 eV on average, and was about as often too wide as too narrow."], "caution": "Some of these results are doubtful; see the notes after them.", "structure": {"cell": {"a": 5.047, "c": 13.611}, "sites": [["Co", "3a", 0, 0, 0], ["Ga", "3a", 0, 0, 0.2161], ["Ga", "3a", 0, 0, 0.7122], ["Ti", "3a", 0, 0, 0.5042], ["O", "9b", -0.0004, 0.3151, 0.1124], ["O", "9b", 0.049, 0.6857, 0.2751]], "relaxed_in": "r²SCAN+U (U = 2.3 eV on Co and 1.4 eV on Ti)", "starting_structure": "a calculated one from the Alexandria database"}, "values": {"magnetic_order": "antiferromagnetic", "kind_of_order_is_decided_in_this_method": true, "net_moment_μB_per_formula_unit": 0.0, "site_moments_μB": {"Co": [2.57, -2.57], "O2": [0.03, -0.03]}, "list_of_orders": [{"order": "the ground state's order (spins opposed in none of the Co–Co pairs at 5.05 Å and all at 5.39 Å)", "energy_meV_per_magnetic_atom": -1.1}, {"order": "spins opposed in 2/3 of the Co–Co pairs at 5.05 Å and 2/3 at 5.39 Å", "energy_meV_per_magnetic_atom": -0.2}, {"order": "spins opposed in 2/3 of the Co–Co pairs at 5.05 Å and 1/3 at 5.39 Å", "energy_meV_per_magnetic_atom": 0.0}, {"order": "parallel spins", "energy_meV_per_magnetic_atom": 0}]}, "ground_state": {"method": "r²SCAN+U", "program": "our DFT code", "energy_above_hull_meV_per_atom": 63}, "repeats": [{"of": "relaxation and ground state", "report": ["VASP relaxed CoGa₂TiO₆ again in r²SCAN+U, from our DFT code's structure and magnetic order, with VASP's own PAW files. Our DFT code's values are in brackets.", "It has space group R3, with a = 5.050 Å (5.047 Å), c = 13.631 Å (13.611 Å), and no atom shifted by more than 0.017 Å within the cell.", "Formation energy: −2.280 eV per atom (−2.297).", "Volume: 10.03 Å³ per atom (10.01).", "Gap: 2.64 eV (2.92).", "Largest site moment: 2.59 μB (2.57).", "VASP's U acts within its atomic spheres, on other orbitals than our DFT code's, so the codes differ more than they would without a U. VASP's fitted energies for Co, Ti and O were matched to our DFT code's results, so the formation energies agree partly by construction.", "The repeat ended in the magnetic order that it was started in.", "VASP can't search for the lowest filling of the d orbitals, so it was started from the one that our DFT code found, and kept that. Started from free atoms instead, it finds the same filling."], "run_times": {"this_calculation": ["The learned potential PET-OMat, finite-difference Hessian to precondition DFT's relaxation (20 atoms): 10 s on 4 vCPUs (AMD EPYC).", "VASP, r²SCAN+U relaxation (20 atoms, 256 k-points, spin-polarised, 5 steps): 30 min on 32 vCPUs (AMD EPYC).", "VASP, r²SCAN+U single point (20 atoms, 256 k-points, spin-polarised): 30 min on 16 vCPUs (AMD EPYC).", "VASP, r²SCAN+U single point with band energies (20 atoms, 256 k-points, bands at 60 k-points, spin-polarised): 27 min on 32 vCPUs (AMD EPYC).", "Together these used 38 vCPU-hours."]}}], "notes_on_the_results": {"notes": ["By their coarse meshes of k-points, the list's energies can be several meV off.", "Spins are parallel out to 5.05 Å, and opposed in all of the Co–Co pairs at 5.39 Å and in all at 7.39 Å. The spins form alternating (001) layers, 4.5 Å apart.", "This is the lowest state found from five collinear starts. The list's distances and energies, per Co, are from rougher runs with fewer k-points, on the structure relaxed from parallel spins. With the full k-points, and relaxed only where that promised a gain, this state lies 1.1 meV per Co below parallel spins. Relaxing this order promised next to no gain, so its structure is the one to which the parallel start relaxed. The list leaves out the state without moments, which lies at +2435.", "The electrons with a U may settle in several states, and this is the lowest that a search found in this cell."]}}